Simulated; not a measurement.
{"formula": "BaZnO2", "space_group": "P3_121", "property": "Seebeck coefficient against doping and temperature", "of": {"carriers": "holes"}, "method": {"name": "Boltzmann equation at a constant relaxation time, on r²SCAN's bands with spin–orbit coupling", "program": "The DFT code and BoltzTraP2 26.3.1", "known_error": "In our only tests with gaps over 1 eV in r²SCAN, on three oxides and TiCoSb, whose gaps reach 2.2 eV, it fell short of all 14 measured coefficients, typically by a third."}, "notes": ["BoltzTraP2 interpolated the bands from 55 k-points that symmetry leaves distinct, and misses further points near the edges by about 3 meV.", "Each mass is that of one parabolic band with as many holes and the same conductivity or Seebeck coefficient.", "The values without an axis are for grains of all orientations side by side.", "While one sign of carrier conducts, the coefficient depends on how the relaxation time changes with energy, and not on its length. The second set of values has scattering in proportion to the density of states, which in doped crystals missed measurements by more, nearly always falling short, and sometimes had the wrong sign.", "Doping only moves the Fermi level in the static crystal's bands, which is crude at 10²¹ per cm³. Phonon drag and polarons are left out, and whether the crystal can be so doped or so heated isn't calculated.", "The remaining notes are on the crystal's structure and ground state.", "The gap in r²SCAN is typically 20 to 30% too narrow, by our tests."], "caution": "Some of these results are doubtful; see the notes after them.", "structure": {"cell": {"a": 5.881, "c": 6.729}, "sites": [["Ba", "3a", 0.346, 0, "1/3"], ["Zn", "3b", 0.4162, 0, "5/6"], ["O", "6c", 0.1272, 0.7036, 0.9593]], "relaxed_in": "r²SCAN", "starting_structure": "a measured one from the Crystallography Open Database"}, "values": {"net_doping_per_cm3": [1e+18, 1e+19, 1e+20, 1e+21], "seebeck_coefficient_microvolt_per_K": {"300 K": [688, 490, 298, 136], "600 K": [799, 601, 404, 215], "900 K": [851, 653, 455, 260]}, "seebeck_coefficient_with_scattering_by_density_of_states_microvolt_per_K": {"300 K": [585, 388, 200, 55], "600 K": [714, 515, 319, 139], "900 K": [789, 590, 393, 205]}, "seebeck_coefficient_by_axis_microvolt_per_K": {"a": {"300 K": [688, 491, 299, 139], "600 K": [798, 600, 403, 213], "900 K": [847, 648, 450, 255]}, "c": {"300 K": [686, 489, 297, 131], "600 K": [802, 604, 407, 220], "900 K": [860, 662, 464, 271]}}, "conductivity_over_relaxation_time_1e18_per_ohm_m_s": {"300 K": [0.007, 0.07, 0.67, 5.5], "600 K": [0.0043, 0.043, 0.42, 3.8], "900 K": [0.0032, 0.032, 0.31, 3.0]}, "conductivity_over_relaxation_time_by_axis_1e18_per_ohm_m_s": {"a": {"300 K": [0.0073, 0.073, 0.71, 5.8], "600 K": [0.0045, 0.045, 0.44, 4.0], "900 K": [0.0033, 0.033, 0.32, 3.0]}, "c": {"300 K": [0.0063, 0.063, 0.61, 4.9], "600 K": [0.0039, 0.039, 0.38, 3.4], "900 K": [0.0029, 0.029, 0.29, 2.8]}}, "fermi_level_below_the_valence_band_top_eV": {"300 K": [-0.14, -0.08, -0.02, 0.06], "600 K": [-0.36, -0.24, -0.12, 0.01], "900 K": [-0.6, -0.42, -0.24, -0.05]}, "conductivity_mass_in_electron_masses": {"300 K": [4.0, 4.1, 4.2, 5.1], "600 K": [6.6, 6.6, 6.7, 7.4], "900 K": [8.9, 8.9, 9.0, 9.5]}, "seebeck_mass_in_electron_masses": {"300 K": [4.5, 4.5, 4.7, 5.3], "600 K": [5.3, 5.3, 5.4, 5.5], "900 K": [5.3, 5.3, 5.3, 5.3]}, "highest_power_factor_over_relaxation_time_1e10_W_per_m_K2_s": {"300 K": 10, "600 K": 18, "900 K": 20}, "doping_at_that_power_factor_per_cm3": {"300 K": 9e+20, "600 K": 1e+21, "900 K": 1e+21}, "seebeck_coefficient_at_that_power_factor_microvolt_per_K": {"300 K": 146, "600 K": 215, "900 K": 260}, "gap_of_these_bands_eV": 2.84}, "ground_state": {"method": "r²SCAN", "program": "dft", "energy_above_hull_meV_per_atom": 0, "magnetic_order": "none"}, "notes_on_the_results": {"notes": ["The bands have a gap of 2.84 eV, against a gap of 2.85 eV without spin–orbit coupling.", "Within 0.3 eV of their top, the valence bands have maxima at a point near k = (0, 0, 0.13) (2 valleys, with one spin), at Γ (one valley, with one spin, 0.01 eV lower), at Γ (one valley, 0.04 eV lower), at H (2 valleys, with one spin, 0.20 eV lower) and further off at other points. Here k is in the reciprocal axes of the conventional cell. Valleys with a barrier of under 15 meV between them count as one. Where the coupling parts the spins, a valley that is named for a point may lie beside it.", "The highest power factor is sought among the dopings of 10¹⁷ to 10²¹ per cm³ that give the coefficient the carriers' own sign, and leave the Fermi level within 0.5 eV of the gap. At 600 and 900 K it is still rising at one of those limits."]}, "run_times": {"this_property": ["r²SCAN+SOC single point with band energies, 3 runs (12 atoms, 4×4×4 k-mesh): from 14 s (bands at 12 k-points) to 26 s (bands at 36 k-points) on 16 vCPUs (AMD EPYC), summing to 60 s.", "BoltzTraP2, band interpolation and Boltzmann transport (12 atoms, 26 bands, 55 irreducible k-points): 9 s on 4 vCPUs (AMD EPYC).", "BoltzTraP2, band interpolation and search for valleys (12 atoms, 26 bands, 55 irreducible k-points): 3 s on 4 vCPUs (AMD EPYC).", "Together these used 17 vCPU-minutes."]}}